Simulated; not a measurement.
{"material": "amorphous Sb₃₃Sn₁₅Se₅₂", "family": "selector and phase-change alloys", "design": {"base": "Se", "second": "Sn", "second_percent": 15, "third": "Sb", "third_percent": 33, "fourth": null, "fourth_percent": 0}, "nominal_atomic_percent": {"Sb": 33.0, "Se": 52.0, "Sn": 15.0}, "method": "One cell of this glass, which learned potentials quenched from the melt and DFT then relaxed. One cell's values scatter about the glass's. The melts were cooled under a load, which was chosen to bring six trial glasses near their measured densities. So fast a quench leaves more disorder than a real glass has, and the composition may really crystallise or unmix. VASP then calculated the cells in r²SCAN+rVV10 at one k-point, without spin. A cell counts as relaxed if no force is over 0.15 eV/Å. A learned potential proposes how the ions follow a strain or a field, and directions in which it slides are pinned. That can leave one cell's modulus a fifth too high. The moduli are Voigt's averages, an upper bound. Neighbours are counted within 0.4 Å of the sum of their covalent radii but not across four-membered rings, and their means are over the atoms. The mean bond length averages each kind of bond's median. The formation energy is from the elements' crystals and molecules, whose runs had their own cutoff and k-meshes, with no correction. The electrons' responses are plain r²SCAN's. The spectrum is of independent electrons on a finer mesh, with the empty bands raised by HSE06's shift. Tauc's line is fitted where α is 100,000 to 400,000 per cm. The index is at 1550 nm, from that spectrum alone. The index leaves out the defects' absorption, below the Tauc gap or under 0.25 eV in r²SCAN. A nearly gapless cell's index can be a fifth from the others'.", "check_against_measurements": {"summary": "Against measurements on chalcogenide films and glasses, this method's mean error, and its root-mean-square error in a change, were: density 3% low and 4% (32 cases, and 1 with no value); Young's modulus 14% low and 20% (32 cases); index 7% high and 11% (18 cases); dielectric constant κ 4% high and 24% (8 cases, and 2 with no value); Tauc gap 22% low and 29% (27 cases). Over amorphous materials of all sorts, they were 1% high and 2% for 50 bond lengths, and 1% high and 13% for 53 coordination numbers. Between like materials the Tauc gap did no better than predicting no change. There were too few cases to judge dielectric constant κ. No formation energy or thermal conductivity was compared.", "properties": {"density": {"bar": "met", "least_change_taken_as_resolved": "10%"}, "Young's modulus": {"bar": "missed, with an error in a change of 20%, against a bar of 13% and 44% for predicting no change", "least_change_taken_as_resolved": "22%"}, "refractive index": {"bar": "missed, with an error in a change of 11%, against a bar of 3.5% and 22% for predicting no change", "least_change_taken_as_resolved": "13%"}, "mean bond length": {"bar": "missed, with an error in a change of 2.7% among films, against a bar of 2% and 22% for predicting no change", "least_change_taken_as_resolved": "4%"}, "mean coordination number": {"bar": "missed, with an error in a change of 13% (15% among films), against a bar of 10% and 69% for predicting no change", "least_change_taken_as_resolved": "17%"}}, "failed": {"Tauc gap, between like materials": "an error in a change of 29%, against a bar of 9% and 24% for predicting no change"}}, "atoms_in_the_cell": {"Sb": 34, "Se": 53, "Sn": 15}, "density_g_per_cm3": 5.463, "youngs_modulus_gpa": 23.195, "mean_coordination": 2.725, "mean_bond_length_angstrom": 2.715, "formation_energy_ev_per_atom": -0.219, "refractive_index": 3.729, "tauc_gap_ev": 0.947, "bulk_modulus_gpa": 19.346, "shear_modulus_gpa": 8.92, "hse06_gap_between_levels_at_gamma_ev": 1.087, "failures": ["It gave no response to a field. The electrons didn't reach self-consistency."], "structure_from_the_learned_potential": {"cubic_cell_side_angstrom": 14.374, "positions_angstrom": {"Sb": [[5.507, 7.048, 6.376], [9.139, 1.059, 6.405], [9.11, 0.733, 13.523], [2.858, 0.404, 9.113], [6.068, 10.073, 1.477], [1.224, 1.786, 5.909], [10.46, 0.109, 9.401], [12.211, 13.634, 1.471], [7.456, 4.518, 13.756], [5.275, 10.807, 11.753], [12.429, 5.509, 6.637], [3.87, 5.87, 2.514], [14.131, 7.307, 3.028], [9.889, 9.71, 8.448], [8.241, 13.495, 2.983], [12.017, 8.41, 11.47], [11.859, 2.178, 3.787], [7.646, 4.517, 3.731], [3.068, 10.223, 0.571], [6.364, 7.178, 13.148], [3.917, 8.377, 10.634], [13.148, 13.72, 8.459], [2.825, 8.918, 7.979], [5.339, 3.007, 4.751], [9.646, 5.228, 10.083], [5.535, 3.031, 7.648], [13.825, 7.424, 0.119], [1.764, 14.252, 1.122], [0.598, 11.421, 11.163], [1.436, 3.783, 12.245], [0.744, 7.208, 8.963], [11.386, 8.248, 3.214], [5.264, 1.12, 0.022], [14.356, 12.353, 4.592]], "Se": [[11.135, 3.03, 9.727], [4.985, 0.472, 7.565], [10.326, 5.547, 12.567], [9.959, 3.235, 5.299], [2.275, 2.799, 8.138], [9.068, 12.119, 9.274], [7.811, 5.994, 5.861], [13.378, 4.786, 3.286], [11.314, 14.075, 11.805], [2.68, 5.75, 9.853], [5.037, 12.162, 9.591], [7.399, 13.316, 12.696], [9.428, 8.603, 10.785], [7.023, 0.542, 4.966], [3.908, 5.311, 5.142], [10.127, 6.258, 2.006], [7.619, 3.212, 11.517], [3.724, 1.376, 2.128], [11.202, 7.674, 5.71], [7.462, 1.614, 1.27], [6.392, 6.452, 2.262], [4.517, 11.013, 5.691], [12.396, 10.794, 10.387], [2.18, 12.231, 2.821], [13.717, 5.144, 11.628], [9.9, 12.923, 0.472], [11.499, 9.378, 13.899], [8.807, 11.659, 4.914], [12.77, 11.247, 2.511], [4.266, 1.146, 11.243], [13.932, 12.39, 13.64], [1.819, 6.015, 14.286], [8.688, 9.988, 1.624], [0.531, 6.226, 6.489], [8.042, 2.656, 8.135], [13.151, 1.524, 6.909], [10.803, 2.447, 1.456], [11.105, 14.072, 3.955], [12.277, 12.045, 6.673], [1.546, 11.11, 8.474], [4.861, 3.747, 13.946], [1.845, 13.707, 6.357], [3.211, 11.931, 12.885], [0.268, 1.0, 2.974], [7.487, 9.268, 7.505], [6.249, 7.183, 10.543], [3.076, 8.264, 3.11], [11.606, 6.667, 8.849], [5.838, 12.603, 2.007], [0.381, 2.576, 14.354], [0.915, 8.968, 11.796], [0.68, 9.938, 5.078], [0.078, 1.716, 10.938]], "Sn": [[3.442, 7.821, 13.392], [6.623, 14.323, 10.179], [4.954, 3.803, 11.077], [1.39, 3.435, 2.309], [8.466, 9.108, 4.272], [13.658, 9.802, 7.394], [12.151, 4.694, 0.815], [0.102, 10.251, 0.566], [6.844, 11.874, 7.003], [4.124, 13.4, 4.382], [12.209, 2.916, 12.27], [9.272, 7.884, 14.283], [5.398, 9.05, 4.186], [13.869, 3.624, 9.094], [9.861, 11.707, 11.989]]}}, "structure_relaxed_by_dft": {"cubic_cell_side_angstrom": 14.537, "positions_angstrom": {"Sb": [[5.496, 7.004, 6.545], [9.269, 0.791, 6.351], [9.148, 0.719, 13.736], [3.008, 0.223, 9.214], [6.363, 10.1, 1.618], [1.491, 1.657, 5.81], [10.898, 0.485, 9.346], [12.417, 13.83, 1.346], [7.77, 4.679, 13.666], [5.225, 10.716, 11.918], [11.957, 6.042, 6.578], [4.082, 6.148, 2.017], [14.367, 7.325, 3.017], [9.991, 10.172, 8.597], [8.326, 13.384, 3.083], [11.853, 8.596, 11.669], [11.949, 2.184, 3.753], [7.692, 4.561, 3.9], [3.204, 10.261, 0.673], [6.715, 7.296, 12.848], [3.602, 8.383, 11.08], [13.59, 14.167, 8.418], [2.775, 8.899, 8.301], [5.274, 3.172, 4.819], [9.512, 4.947, 9.982], [5.672, 2.877, 7.685], [13.888, 7.551, 0.126], [1.873, 14.437, 1.245], [0.532, 11.634, 11.292], [1.309, 4.019, 12.522], [0.446, 7.395, 9.111], [11.751, 8.506, 3.111], [5.353, 1.194, 14.534], [14.476, 12.551, 4.599]], "Se": [[11.493, 3.185, 9.577], [5.121, 0.306, 7.645], [10.153, 5.655, 12.407], [10.184, 3.052, 5.5], [2.498, 2.593, 8.154], [9.126, 12.543, 9.262], [7.846, 5.994, 6.1], [13.636, 4.803, 3.272], [11.428, 14.414, 11.769], [2.256, 5.616, 9.76], [5.112, 12.122, 9.773], [7.464, 13.418, 12.898], [9.375, 9.069, 10.877], [7.165, 0.481, 4.863], [3.885, 5.299, 5.432], [10.46, 6.4, 2.314], [7.627, 3.134, 11.562], [3.88, 1.333, 2.161], [11.298, 8.513, 5.712], [7.55, 1.509, 1.302], [6.649, 6.512, 2.437], [4.596, 10.969, 5.742], [12.496, 10.93, 10.562], [2.17, 12.367, 2.869], [13.744, 5.302, 11.755], [10.13, 13.076, 0.358], [11.311, 9.541, 14.06], [8.882, 11.704, 5.136], [13.056, 11.485, 2.399], [4.299, 1.065, 11.34], [14.131, 12.461, 13.764], [1.656, 6.262, 14.432], [8.907, 10.017, 2.033], [14.525, 6.408, 6.638], [8.141, 2.286, 8.182], [13.557, 1.629, 6.72], [10.798, 2.598, 1.476], [11.304, 14.199, 3.832], [12.507, 12.364, 6.868], [1.584, 11.188, 8.596], [4.978, 3.783, 14.023], [1.865, 13.718, 6.429], [3.323, 11.988, 13.175], [0.346, 1.073, 3.016], [7.658, 9.36, 7.617], [5.944, 7.055, 10.429], [3.104, 8.239, 3.32], [11.307, 6.773, 8.941], [5.894, 12.566, 2.21], [0.191, 2.75, 0.043], [0.963, 9.242, 12.056], [0.59, 10.123, 5.091], [0.205, 1.912, 11.069]], "Sn": [[3.989, 7.665, 14.085], [6.702, 14.32, 10.363], [4.93, 3.769, 11.193], [1.466, 3.554, 2.277], [8.539, 8.982, 4.909], [13.86, 10.067, 7.484], [12.386, 4.674, 0.816], [0.258, 10.322, 0.479], [6.857, 11.945, 7.081], [4.166, 13.383, 4.542], [12.389, 2.968, 12.188], [9.29, 7.915, 0.316], [5.451, 8.947, 4.234], [0.105, 3.889, 9.138], [9.943, 12.002, 11.964]]}}, "run_times": ["melt and quench on a learned NEP in LAMMPS, and an anneal on PET-MAD-S 1.6, 6 runs (98 to 102 atoms): 1,102 to 1,351 s each on 4 vCPUs (AMD EPYC).", "r²SCAN+rVV10 relaxation in VASP, 5 runs (98 to 102 atoms): 437 to 1,344 s each on 16 vCPUs (AMD EPYC, Intel Xeon).", "r²SCAN response to a field in VASP, 2 runs (98 to 102 atoms): 2,811 to 2,894 s each on 16 vCPUs (AMD EPYC, Intel Xeon).", "r²SCAN+rVV10 force constants in VASP (102 atoms): 897 s on 16 vCPUs (AMD EPYC).", "r²SCAN+rVV10 elastic constants in VASP, 5 runs (98 to 102 atoms): 839 to 2,397 s each on 16 vCPUs (AMD EPYC, Intel Xeon).", "HSE06 levels in VASP, 3 runs (98 to 102 atoms): 176 to 334 s each on 16 vCPUs (AMD EPYC, Intel Xeon).", "r²SCAN optical spectrum in VASP, 3 runs (98 to 102 atoms): 360 to 477 s each on 16 vCPUs (AMD EPYC, Intel Xeon).", "r²SCAN response to a field in VASP, with no result: 5,291 s on 16 vCPUs (Intel Xeon)."]}